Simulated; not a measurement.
{"formula": "K2Hg(BrO3)2(NO3)2", "space_group": "Pnnm", "property": "relaxed structure and formation energy", "method": {"name": "r²SCAN", "program": "dft", "known_error": "On oxides and halides in our tests, it missed measured formation enthalpies by 0.07 eV per atom and volumes by 1% on average. Its competing phases and elements may have used any of our builds. Put on one zero, their energies agreed within 0.13 meV per atom in nine of ten, but about one magnetic run in fifty ended in another state."}, "notes": ["A learned potential took the relaxation's first steps, and DFT finished it. No distortion of lower symmetry was looked for, except any that an order of spins or orbitals brings, so the crystal may be unstable against one.", "The values with spin–orbit coupling rest on a further run, with no atom moved. All the others leave it out.", "The hull is built from a list of measured and predicted phases of these elements, in the same method. Most of those were relaxed by a learned potential and then loosely by DFT, which in a few left the potential's cell as it was.", "A label such as O1 counts that element's sites, in the structure's order.", "Our list of phases has no other structure of this formula, so none was compared.", "The gap in r²SCAN is typically 20 to 30% too narrow, by our tests."], "values": {"formation_energy_eV_per_atom": -0.516, "energy_above_hull_meV_per_atom": 141, "cohesive_energy_eV_per_atom": 3.07, "band_gap_eV": 2.87, "gap_is_direct": true, "least_direct_gap_eV": 2.87, "density_g_per_cm3": 3.81, "volume_Å3_per_atom": 15.1, "magnetic_order": "none", "formation_energy_with_spin_orbit_eV_per_atom": -0.512, "band_gap_with_spin_orbit_eV": 2.86, "least_direct_gap_with_spin_orbit_eV": 2.86, "dimensions_of_bonding": 3, "is_polar": false, "nearest_neighbours_Å": {"N–O": 1.24, "Br–O": 1.64, "Hg–O": 2.42, "K–O": 2.75}, "neighbours": {"K": "10 O at 2.75 to 3.09 Å", "Hg": "8 O (4 at 2.42 and 4 at 2.55 Å)", "N": "3 O (1 at 1.24 and 2 at 1.26 Å)", "Br": "3 O (1 at 1.64 and 2 at 1.68 Å) [BrO₃ trigonal pyramid]", "O1": "1 Br at 1.64 Å and 3 K (1 at 2.95 and 2 at 3.00 Å)", "O2": "1 N at 1.24 Å and 1 K at 2.75 Å", "O3": "1 Br at 1.68 Å, 1 Hg at 2.42 Å (Br–O–Hg 127°) and 2 K at 2.89 and 3.09 Å", "O4": "1 N at 1.26 Å, 1 Hg at 2.55 Å and 1 K at 2.79 Å"}, "lowest_mixture_of_other_formulas": [{"formula": "KNO3", "space_group": "Pnma", "share_of_atoms": 0.526, "formation_energy_eV_per_atom": -1.059, "structure_is_from": "the Materials Project"}, {"formula": "O2", "space_group": "C2/m", "share_of_atoms": 0.316, "formation_energy_eV_per_atom": -0.028, "structure_is_from": "the Materials Project"}, {"formula": "HgBr2", "space_group": "Cmc2_1", "share_of_atoms": 0.158, "formation_energy_eV_per_atom": -0.57, "structure_is_from": "the Materials Project"}], "energy_above_that_mixture_meV_per_atom": 141}, "measured": ["Measured at an unlisted temperature: a = 7.254 Å, b = 14.170 Å and c = 5.656 Å (Acta Chemica Scandinavica A 35, 537, 1981; COD 1534177). The relaxed volume is 1.3% smaller. In the measured cell, the relaxed fractional coordinates put every atom within 0.12 Å of its measured place. One N atom's 3 nearest O in the measured crystal lie at a mean of 1.22 Å, and in the relaxed one the same atoms lie at a mean of 1.25 Å. Either the calculation or the measurement may be at fault, since published coordinates are often much less sure than the cell.", "Measured: volume 15.30 Å³/atom (diffraction)."], "structure": {"cell": {"a": 7.245, "b": 14.166, "c": 5.589}, "sites": [["K", "4g", 0.2511, 0.2793, 0], ["Hg", "2a", 0, 0, 0], ["N", "4g", 0.3722, 0.9142, 0], ["Br", "4g", 0.2634, 0.6165, 0], ["O", "4g", 0.1566, 0.7189, 0], ["O", "4g", 0.4726, 0.1218, 0], ["O", "8h", 0.0906, 0.1255, 0.2683], ["O", "8h", 0.2088, 0.4331, 0.3061]], "relaxed_in": "r²SCAN", "before_relaxation": {"source": "a measured one from the Crystallography Open Database", "space_group": "Pnnm", "cell": {"a": 7.254, "b": 14.17, "c": 5.656}, "sites": [["K", "4g", 0.2438, 0.2807, 0], ["Hg", "2a", 0, 0, 0], ["N", "4g", 0.3735, 0.9112, 0], ["Br", "4g", 0.2681, 0.616, 0], ["O", "4g", 0.1615, 0.7176, 0], ["O", "4g", 0.4812, 0.1285, 0], ["O", "8h", 0.0882, 0.1248, 0.2728], ["O", "8h", 0.2049, 0.4326, 0.3156]]}}, "notes_on_the_results": {"notes": ["Through its 8 O, Hg shares edges with 2 N, and corners with 4 Br. Through its 3 O, N shares an edge with 1 Hg. Through its 3 O, Br shares corners with 2 Hg. That count leaves out K.", "The formation energy is relative to bcc K, solid Hg, N₂ molecules, solid Br₂ and O₂ molecules.", "The relaxed crystal is itself among the listed phases, one from the Materials Project, and the Materials Project or the COD lists a sample in its space group.", "No moments survive from a start with parallel spins.", "The band gap is direct, at Γ. The valence bands are as high at the zone-boundary point k = (0.5, 0.5, 0), to within 0.01 eV. Here k is in the reciprocal axes of the conventional cell."]}, "run_times": {"relaxation_and_ground_state": ["The learned potential PET-MAD, first guess at the structure, which DFT may not use (38 atoms): 14 s on 4 vCPUs (Intel Xeon).", "r²SCAN single point, 2 runs (38 atoms): 13 s (12 k-points) and 49 s (16 k-points, spin-polarised) on 4 vCPUs.", "r²SCAN single point (38 atoms, 64 k-points): 14 s on 16 vCPUs (AMD EPYC).", "r²SCAN relaxation (38 atoms, 16 k-points, 7 steps): 18 s on 16 vCPUs (AMD EPYC).", "r²SCAN single point with band energies, 2 runs (38 atoms, 16 k-points): 13 s (bands at 16 k-points) and 18 s (bands at 42 k-points) on 16 vCPUs (AMD EPYC).", "r²SCAN+SOC single point with band energies (38 atoms, 12 k-points, bands at 11 k-points): 25 s on 16 vCPUs (AMD EPYC).", "Together these used 29 vCPU-minutes."]}}